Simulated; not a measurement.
{"formula": "CsCuTcBr6", "space_group": "P312", "property": "band gap", "method": {"name": "HSE06, without phonons or spin–orbit coupling", "program": "dft", "known_error": "In our one test on a magnet of a 4d or 5d metal HSE06's gap was about 2 eV wider than the measured one, and in 44 magnetic insulators of 3d metals it missed by 0.7 eV on average."}, "notes": ["Whether the gap is direct is judged in the zone of the magnetic cell, which is twice as large as the crystal's primitive cell and folds its bands.", "The remaining notes are on the crystal's structure and ground state.", "r²SCAN binds monovalent Cu in halides too weakly against divalent Cu and the metal, by 0.3 to 0.5 eV for each Cu atom in our tests against measurement. So it makes the real CuCl, CuBr and CuI unstable, and halides with less Cu too stable.", "r²SCAN+rVV10 can choose the wrong magnetic order, or give one to a crystal that really has none."], "values": {"band_gap_eV": 1.44, "gap_type": "direct", "least_direct_gap_eV": 1.44}, "structure": {"cell": {"a": 6.638, "c": 8.143}, "sites": [["Cs", "1a", 0, 0, 0], ["Cu", "1d", "1/3", "2/3", 0.5], ["Tc", "1f", "2/3", "1/3", 0.5], ["Br", "6l", 0.3665, 0.0118, 0.677]], "relaxed_in": "r²SCAN+rVV10", "starting_structure": "a calculated one from the Alexandria database"}, "ground_state": {"method": "r²SCAN+rVV10", "program": "dft", "energy_above_hull_meV_per_atom": 92, "band_gap_eV": 0.43, "magnetic_order": "antiferromagnetic"}, "run_times": {"this_property": ["HSE06 single point with band energies (18 atoms, 12 k-points, bands at 2 k-points, spin-polarised): 9.7 min on 16 vCPUs (AMD EPYC)."]}}